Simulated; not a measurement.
{"formula": "Hf6MnSn2", "space_group": "P-62m", "property": "Bader charges", "method": {"name": "r²SCAN, with Bader's analysis of the density", "program": "our DFT code", "known_error": "In our tests on over 100 crystals, our DFT code's and VASP's mean charges of an element differed by 0.01 e in the median, and by about 0.3 e at most, in perchlorates, where our DFT code's match a calculation with all the electrons."}, "notes": ["Sites are numbered by element in the order of the structure's list, and are given only where an element's atoms differ by 0.05 e or more.", "A Bader charge is not an oxidation state: in a salt it's usually smaller, and in an alloy it also counts how the atoms share the space.", "Our own script averages the atoms' charges, and gives any maximum of the density on a bond between two like atoms of a non-metal or metalloid to those atoms.", "Electrons between the atoms, as in an electride, count as an atom's unless the density has a maximum there.", "The values leave out spin–orbit coupling.", "The remaining notes are on the crystal's structure and ground state.", "r²SCAN can give a metal moments that are too large, or that the real one lacks, and can choose the wrong order."], "structure": {"cell": {"a": 7.721, "c": 3.68}, "sites": [["Hf", "3f", 0.3916, 0, 0], ["Hf", "3g", 0.7576, 0, 0.5], ["Mn", "1a", 0, 0, 0], ["Sn", "2d", "1/3", "2/3", 0.5]], "relaxed_in": "r²SCAN", "starting_structure": "a calculated one from the Open Quantum Materials Database"}, "values": {"mean_charges_e": {"Hf": 0.95, "Mn": -2.07, "Sn": -1.81}, "charges_of_unlike_sites_e": {"Hf1": 1.01, "Hf2": 0.88}, "mean_basin_volumes_Å3": {"Hf": 18.1, "Mn": 22.0, "Sn": 29.7}}, "ground_state": {"method": "r²SCAN", "program": "our DFT code", "energy_above_hull_meV_per_atom": 5, "magnetic_order": "ferromagnetic"}, "run_times": {"this_property": ["Our DFT code, r²SCAN single point with Bader charges (9 atoms, 672 k-points, spin-polarised): 3.8 min on 4 vCPUs (AMD EPYC)."]}}